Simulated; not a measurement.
{"formula": "Ca4PdIn3", "space_group": "P4/mmm", "property": "orbital make-up of the electronic states", "method": {"name": "r²SCAN, with Löwdin's projections of the states", "program": "our DFT code", "known_error": "In our tests on 61 crystals, our DFT code and VASP agreed within 0.05 eV on a centre and 1 point on a share nine times in ten, but another choice of orbitals often changes a share by 10 to 60% of itself, and typically moves a centre by 0.1 eV, or by 0.3 for an early metal's d and 0.7 for a metal's p."}, "notes": ["Our DFT code projects the states on free atoms' orbitals, made orthogonal by Löwdin's method, and our own script averages over energy, so counts and shares are approximate.", "A shell's centre is the mean energy of the middle 80% of its filled states, over all its element's atoms, and its marks are the means around their 10% and 90% points. Its count includes its share of the bonds, so a formally empty shell has one too.", "Energies are from the Fermi level, and states are counted down to −12 eV, or −17 for In 5s and In 5p. A shell may have gaps between its marks, so its centre is a mean and needn't be a level. Weight in a distant band can pull a mark far out, and the centre too.", "Densities of states are of both spins, and are converged to about 5%, except beside narrow peaks and in dips. Those at the Fermi level are averaged over about 0.1 eV, so beside a steep edge they take in its tail.", "The rest of the states lies in shells that aren't named, such as most elements' outer s, or in no orbital, as between the atoms. Most metals' empty p shells aren't projected on, so their neighbours' counts and shares take in part of that weight.", "The empty d shell of Ca is projected on for the shares, and not for the counts.", "The d shell of Ca is wide enough to take in part of the neighbours' states, so its weight at the Fermi level can be too high.", "These states are calculated without spin–orbit coupling, which would split In 5p."], "structure": {"cell": {"a": 3.662, "c": 15.78}, "sites": [["Ca", "2g", 0, 0, 0.1071], ["Ca", "2g", 0, 0, 0.37], ["Pd", "1c", 0.5, 0.5, 0], ["In", "1d", 0.5, 0.5, 0.5], ["In", "2h", 0.5, 0.5, 0.2388]], "relaxed_in": "r²SCAN", "starting_structure": "a calculated one from the Alexandria database"}, "values": {"filled_shells": {"Pd 4d": {"electrons_per_atom": 9.7, "centre_eV": -2.67, "lower_mark_eV": -3.1, "upper_mark_eV": -2.1}, "In 5s": {"electrons_per_atom": 1.6, "centre_eV": -5.28, "lower_mark_eV": -6.8, "upper_mark_eV": -2.3}, "In 5p": {"electrons_per_atom": 2.7, "centre_eV": -1.59, "lower_mark_eV": -4.5, "upper_mark_eV": -0.3}}, "states_at_the_fermi_level_per_eV_per_atom": 0.49, "mean_states_per_eV_per_atom_in_ranges_from_the_fermi_level": {"−1.5 to 0 eV": 0.56, "−0.3 to 0 eV": 0.48, "0 to 0.3 eV": 0.48, "0 to 1.5 eV": 0.48}, "shares_at_the_fermi_level_percent": {"In 5p": 42, "Ca 3d": 36, "In 5s": 5, "Pd 4d": 3, "the rest": 15}, "states_at_the_fermi_level_per_eV_per_atom_of_its_element": {"Ca 3d": 0.35, "Pd 4d": 0.13, "In 5s": 0.059, "In 5p": 0.55}}, "ground_state": {"method": "r²SCAN", "program": "our DFT code", "energy_above_hull_meV_per_atom": 46, "magnetic_order": "none"}, "notes_on_the_results": {"notes": ["Within 1.5 eV of the Fermi level the density of states, per eV and atom and averaged over about 0.1 eV, is highest (0.82) at −1.15 eV. Within 1.5 eV of the Fermi level it is lowest (0.39) at −0.60 eV."]}, "run_times": {"this_property": ["Our DFT code, r²SCAN single point with density of states, 2 runs (8 atoms, 300 k-points, 1,620-point k-mesh for the density of states): 12 to 13 s each on 16 vCPUs (AMD EPYC).", "Of these, the runs added for the analysis of the shells (methods run: r²SCAN) used 3.5 vCPU-minutes.", "Of these, the runs added for the analysis of the Fermi level (methods run: r²SCAN) used 3.2 vCPU-minutes.", "A calculation may also rest on runs that weren't added for it."]}}